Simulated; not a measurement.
{"formula": "ZnSc3N2", "space_group": "P6_3/mmc", "property": "magnetic ground state among collinear orders", "method": {"name": "r²SCAN", "program": "dft", "known_error": "On metals with no moment on V to Ni or in an f shell in our tests, it told rightly whether a magnet has a net moment or is an antiferromagnet in 4 of 7, gave moments to 7 of 18 that have no magnetic order, and made weak magnets' moments several times too large. Its competing phases and elements may have used one too. Put on one zero, their energies agreed within 0.13 meV per atom in nine of ten, but about one magnetic run in fifty ended in another state."}, "notes": ["This is the lowest state found from seven collinear starts."], "caution": "Some of these results are doubtful; see the notes after them.", "structure": {"cell": {"a": 3.192, "c": 19.443}, "sites": [["Zn", "2b", 0, 0, 0.25], ["Sc", "2a", 0, 0, 0], ["Sc", "4f", "1/3", "2/3", 0.1299], ["N", "4f", "1/3", "2/3", 0.5684]], "relaxed_in": "r²SCAN", "starting_structure": "a calculated one from the Open Quantum Materials Database"}, "values": {"magnetic_order": "ferromagnetic", "kind_of_order_is_decided_in_this_method": false, "net_moment_μB_per_formula_unit": 0.18, "magnetisation_T": 0.025, "spin_polarisation_at_fermi_level_percent": -27}, "ground_state": {"method": "r²SCAN", "program": "dft", "energy_above_hull_meV_per_atom": 97}, "notes_on_the_results": {"notes": ["Its moments are too faint for the states to be ranked, so the kind of order isn't decided.", "The polarisation is averaged over about 0.1 eV, and is negative since it favours the minority spin.", "The moment lies between the atoms. DFT often gives a metal weak moments that the real one lacks, so this one's may not be real."]}}